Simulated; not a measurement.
{"step": "HCOOH* → HCOO* + H*", "covered_by": "PF3*, 4 in the cell, or 3.6 a nm²", "face": "Mo(110)", "about": "Part of a network of reactions for the thermal atomic layer deposition of Mo on itself. The slab was cut from the crystal at rev-vdW-DF2's lattice (a = 3.149 Å), and is 6.7 Å thick, with its lowest 50% of atoms held. In rev-vdW-DF2's tests of this slab with Cl, CO and an adatom, a finer k-mesh than the energies' moved an energy of adsorption by up to 0.03 eV (1.5%), a wider cell (where the site was the same) by 0.02 eV (0.8%), and more held layers by 0.02 eV (0.9%), where the percentages are of those energies' mean size. ", "method": "Plane-wave PAW DFT in our DFT code. rev-vdW-DF2 made the structures and vibrations, from starts that learned potentials proposed, and r²SCAN+rVV10, optB88-vdW and RPBE are single points on those structures. optB88-vdW is close kin to rev-vdW-DF2, so their agreement shows little. RPBE has no dispersion, so it binds large fragments too weakly, to the slab and to each other. A star marks what is adsorbed. Energies are electronic, with no zero-point energy unless they say so. PET-MAD ran with D3 dispersion. The slab is Mo64, with its lowest 32 atoms held, in a cell of 1.12 nm² by 22.5 Å, with a dipole correction. Its k-mesh is 2×2 shifted for structures and 3×3 for energies, which are extrapolated from a Gaussian smearing of 0.2 eV. Each energy had a search for lower electronic states. rev-vdW-DF2's also tested for a magnet, and the other methods have spin only where it found one. In a bond or a structure the slab's atoms are marked (s) and the layer's (l), and z is from the slab's highest atom under the layer alone. Atoms count as bonded within 1.22 times the sum of their covalent radii plus 0.1 Å, and hollows of different stacking aren't told apart. Wavenumbers are with the slab held still, so by the reduced mass the stretch of a bond to one of its atoms is too low, by up to about half where that atom is much the lighter. The layer is held still too, so the stretch of a heavy atom's bond to one of its light atoms can be several times too low. The layer's copies are spectators, and whatever the equation names is added to them. Every structure has that same count, which stay whole on the slab but are arranged anew, and its energy is taken against the layer alone, as its own search arranged it, which needn't be the lowest way. What is added can squeeze the spectators into the rest of a small cell, which can cost more than on a wide face at this coverage. Only a metal atom that is added, bare or in a complex, may bond to spectators, and not if one of its ligands is their like. Any other bond to one counts as another species, and so as another step. Whether such a layer would form, or last at a process's temperature, isn't tested here. Each reactant and product is at its lowest found, in a cell of its own with the whole layer.", "the_layer_alone_in_rev-vdW-DF2": {"copies_by_their_bonds": {"P to 2 Mo": 4}}, "search": "The learned potential PET-MAD began 18 scans and 40 guesses with the bonds half made, tried tops in 64 further arrangements of the spectators, and refined the lowest. DFT tried 3 of its lowest paths, and a lower one may exist. Moves between sites, of the spectators too, are taken to be faster than the step.", "known_errors": ["Against 15 barriers of small molecules on Ru, Rh, Ir and NiAl, derived from measurements (three are those of functionals that match molecular beams, one of them RPBE), the mean absolute error was 0.41 eV (46% of the mean size) in rev-vdW-DF2, 0.50 (55%) in r²SCAN+rVV10, 0.35 (39%) in optB88-vdW and 0.16 (18%) in RPBE. On average rev-vdW-DF2 put the 7 from the gas 0.56 eV (77%) too low, the 5 splittings on the surface 0.29 eV (31%) too low and the 3 recombinations 0.28 eV (22%) too high. In rev-vdW-DF2, 29 differences between them of over 0.2 eV (0.87 on average) were 58% off, and 86% had the right sign. So rev-vdW-DF2 missed our pass mark (0.2 eV and 25%, with differences under 50% off and 85% right in sign). RPBE met it. Trends between faces are barely tested. No measured case had a halogen, a precursor or a large ligand, or was on Mo or a silicide.", "That check is of clean faces. Among spectators only two values were checked, water's binding among O on Ru and CO's barrier to burning among O on Rh (with 0.44 of a layer, against the measured 0.5), and the mean absolute error was 0.18 eV (20% of the mean size) in rev-vdW-DF2, 0.33 (37%) in r²SCAN+rVV10, 0.18 (21%) in optB88-vdW and 0.27 (30%) in RPBE. These are too few for a pass.", "A lower arrangement may exist. A fragment that is no step's reactant has seldom had such a start.", "Of 161 random states and tops on covered faces, a search twice as long from another seed found one lower by over 0.1 eV for 29 (18%), by 1.12 eV at most, and only a higher one for 25. It found one for 1 of the 2 that had none.", "In 14 random cases with no spin in the narrower cells, VASP's r²SCAN+rVV10 gave the saddles' heights over their two ends within 0.008 eV of this program's on average (1.0% of their mean size), and 0.04 eV at worst."], "outcome": "The top is a saddle that was converged on DFT's forces, with a negative curvature along its mode. DFT relaxations from its two sides gave the structures before and after it. Those could stop at 0.05 eV/Å, so either may be a shelf and no true minimum.", "top_above_the_reactants_eV": {"covered": {"rev-vdW-DF2": 0.7, "r²SCAN+rVV10": 0.79, "optB88-vdW": 0.79, "RPBE": 0.6, "range": "0.19 eV, 26% of their mean size (0.09 eV without RPBE)"}, "clean": {"rev-vdW-DF2": 0.6, "r²SCAN+rVV10": 0.62, "optB88-vdW": 0.68, "RPBE": 0.6}}, "top_above_the_free_molecule_eV": {"covered": {"rev-vdW-DF2": -1.14, "r²SCAN+rVV10": -1.3, "optB88-vdW": -1.1, "RPBE": -0.07, "range": "1.23 eV, 136% of their mean size (0.20 eV without RPBE)", "signs": "agree"}, "clean": {"rev-vdW-DF2": -1.09, "r²SCAN+rVV10": -1.32, "optB88-vdW": -1.04, "RPBE": -0.07}}, "top_above_the_products_eV": {"covered": {"rev-vdW-DF2": 1.81, "r²SCAN+rVV10": 1.91, "optB88-vdW": 1.84, "RPBE": 1.74, "range": "0.17 eV, 9% of their mean size (0.10 eV without RPBE)"}, "clean": {"rev-vdW-DF2": 1.74, "r²SCAN+rVV10": 1.86, "optB88-vdW": 1.79, "RPBE": 1.66}}, "reaction_energy_eV": {"covered": {"rev-vdW-DF2": -1.1, "r²SCAN+rVV10": -1.12, "optB88-vdW": -1.05, "RPBE": -1.14, "range": "0.09 eV, 8% of their mean size (0.07 eV without RPBE)", "signs": "agree"}, "clean": {"rev-vdW-DF2": -1.14, "r²SCAN+rVV10": -1.24, "optB88-vdW": -1.11, "RPBE": -1.06}}, "rise_of_the_top_from_the_clean_face_eV": {"rev-vdW-DF2": -0.05, "r²SCAN+rVV10": 0.02, "optB88-vdW": -0.06, "RPBE": 0.0, "range": "0.08 eV, of values near zero (0.08 eV without RPBE)", "signs": "too near zero to tell"}, "rates": {"about": "By transition-state theory, at kT/h over the highest in free energy of the top and the two sides, with no tunnelling, diffusion or count of equivalent paths. Where two fragments meet, a constant is per site, and is to be multiplied by both coverages. The adsorbate's atoms vibrate harmonically on a rigid slab, with imaginary modes and those under 50 cm⁻¹ raised to that, which understates the entropy of what is loosely bound. They leave out the layer's own vibrations and the entropy of its arrangements.", "°C": [200, 300, 400], "forward": {"rev-vdW-DF2_zero_point_change_to_the_top_eV": -0.2, "rev-vdW-DF2_prefactor_over_the_top_at_300_°C_per_s": "1.3e+13", "log10_rate_constant_per_s": {"rev-vdW-DF2": [7.7, 8.7, 9.4], "r²SCAN+rVV10": [6.8, 7.9, 8.8], "optB88-vdW": [6.8, 7.9, 8.8], "RPBE": [8.8, 9.6, 10.2], "range": [2.0, 1.7, 1.4], "range_without_RPBE": [0.9, 0.8, 0.6]}}, "backward": {"rev-vdW-DF2_zero_point_change_to_the_top_eV": -0.08, "rev-vdW-DF2_prefactor_over_the_top_at_300_°C_per_s": "1.7e+13", "log10_rate_constant_per_s": {"rev-vdW-DF2": [-5.3, -2.0, 0.3], "r²SCAN+rVV10": [-6.4, -2.9, -0.5], "optB88-vdW": [-5.7, -2.3, 0.0], "RPBE": [-4.6, -1.4, 0.8], "range": [1.8, 1.5, 1.3], "range_without_RPBE": [1.1, 0.9, 0.8]}}, "from_the_gas": {"about": "Of an ideal gas that is trapped at every collision, and then either leaves or takes this step, on 15 sites a nm². It assumes a free way to where the path begins, which may be a ready hole in the layer, so the real chance may be orders of magnitude lower.", "collisions_per_site_and_s_at_10_Pa": [12000.0, 11000.0, 10000.0], "log10_chance_per_collision_if_the_way_in_is_free": {"rev-vdW-DF2": [0.0, 0.0, 0.0], "r²SCAN+rVV10": [0.0, 0.0, 0.0], "optB88-vdW": [0.0, 0.0, 0.0], "RPBE": [-2.6, -2.9, -3.1], "range": [2.6, 2.9, 3.1], "range_without_RPBE": [0.0, 0.0, 0.0]}}}, "in_rev-vdW-DF2": {"apart": {"HCOOH*": "O to 3 Mo; C to 1 Mo; O to 1 Mo", "H*": "H to 3 Mo", "HCOO*": "O to 2 Mo (×2); C to 2 Mo"}, "along_the_path": {"before": {"eV_against_the_top_on_the_structures_mesh": -0.54, "parting_O4–H5_Å": 0.99, "bonded": "O to 2 Mo; C to 3 Mo; O to 1 Mo"}, "top": {"eV_against_the_top_on_the_structures_mesh": 0.0, "parting_O4–H5_Å": 1.27, "bonded": "O to 2 Mo; C to 2 Mo; O to 1 Mo; H to 1 Mo"}, "after": {"eV_against_the_top_on_the_structures_mesh": -1.33, "parting_O4–H5_Å": 2.85, "bonded": "O to 2 Mo; C to 2 Mo; O to 1 Mo; H to 3 Mo"}}, "at_the_top": {"bonds_to_the_slab_Å": {"O1–Mo(s)": [2.1, 2.22], "C2–Mo(s)": [2.36, 2.58], "O4–Mo(s)": [2.15], "H5–Mo(s)": [2.04]}, "own_bonds_Å": {"O1–C2": 1.39, "C2–H3": 1.1, "C2–O4": 1.38}, "bader_charge_e": -1.06, "bader_charges_e": {"O1": -1.06, "C2": 0.72, "H3": 0.11, "O4": -0.98, "H5": 0.15}, "work_function_eV": {"the_layer_alone": 5.43, "with_it": 5.6}, "wavenumbers_cm-1": "1326i 141 176 235 317 373 436 580 779 838 1021 1082 1131 1258 2972", "to_the_nearest_spectators_Å": ["H3–F(l) 2.67", "H5–P(l) 2.71", "O1–F(l) 3.09"], "structure_Å": "O1 0.00 0.00 1.64; C2 0.35 -1.33 1.86; H3 1.13 -1.47 2.61; O4 -0.73 -2.15 2.13; H5 -1.77 -1.78 1.49; Mo(s) -1.50 0.21 0.01; Mo(s) 1.25 0.16 -0.04; Mo(s) -0.55 -2.52 0.02; F(l) 2.79 -3.51 3.09; P(l) -4.03 -3.12 2.15; F(l) -2.06 1.58 3.31"}}, "doubts": ["The barrier to getting through the layer from the gas has no estimate here, and may be what limits this step."], "run_times": ["a search for a fragment's layers with the learned potential PET-MAD (100 atoms): 1,724 s on 16 vCPUs (AMD EPYC).", "anneals by molecular dynamics, and relaxations with a learned potential, and not DFT (80 atoms): 136 s on one shared H100.", "relaxations with a learned potential, and not DFT (80 atoms): 2 s on one shared H100.", "rev-vdW-DF2 relaxation of a slab in our DFT code, 4 runs (80 atoms): 126 to 213 s each on 16 vCPUs (AMD EPYC).", "rev-vdW-DF2 single point on a slab in our DFT code, with a search for lower electronic states, 3 runs (80 to 85 atoms): 33 to 267 s each on 16 vCPUs (AMD EPYC).", "a search for a fragment's poses with the learned potential PET-MAD (69 atoms): 295 s on 16 vCPUs (AMD EPYC).", "a search for a step's saddles with the learned potential PET-MAD, 2 runs (69 to 85 atoms): 692 to 1,283 s each on 16 vCPUs (AMD EPYC, Intel Xeon).", "a search for a fragment's poses among spectators with the learned potential PET-MAD (85 atoms): 396 s on 16 vCPUs (AMD EPYC).", "rev-vdW-DF2 search for a saddle and its ends in our DFT code, with the learned potential PET-MAD choosing the steps (85 atoms): 1,620 s on 16 vCPUs (AMD EPYC).", "r²SCAN+rVV10 single point on a slab in our DFT code, with a search for lower electronic states, 2 runs (80 to 85 atoms): 118 to 557 s each on 16 vCPUs (AMD EPYC, Intel Xeon).", "optB88-vdW single point on a slab in our DFT code, with a search for lower electronic states, 2 runs (80 to 85 atoms): 39 to 58 s each on 16 vCPUs (AMD EPYC).", "RPBE single point on a slab in our DFT code, with a search for lower electronic states, 2 runs (80 to 85 atoms): 34 to 41 s each on 16 vCPUs (AMD EPYC).", "rev-vdW-DF2 force constants of an adsorbate by finite differences in our DFT code (85 atoms): 423 s on 16 vCPUs (AMD EPYC)."]}